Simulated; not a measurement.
{"film": "amorphous In–Ga–Zn oxide (In:Ga:Zn = 2:3:1)", "defect": "one added H", "method": "Plane-wave PAW DFT in VASP 6.6.1, with the potentials In_d, Ga_d_GW, Zn, O and H, at 450 eV, in a periodic amorphous cell of about 72 metal atoms, made self-consistent at the one k-point (¼, ¼, ¼). Each run begins with a rough one in PBEsol, which in a charged cell gives a BRMIX warning, as it starts from neutral atoms. Every run is a single point at a structure that r²SCAN relaxed in our DFT code, in a cell that a learned potential had quenched. A defect's structure is a minimum from a search about one site. It needn't be the lowest there, nor its charge the stable one. The cell has one defect for about 100 O, and a uniform background cancels any charge. Its O are matched to the perfect film's by the least movement, which also names any vacant site, and a distance from the defect is from the nearest of that site and its H. r²SCAN and LAK are meta-GGAs, and HSE06 is a screened hybrid. A quadrupole coupling, as NMR sees it, is C_Q = eQV_zz/h, where V_zz is the largest principal value in size of the electric field gradient at the nucleus, with the atoms at rest and no spin. η is that tensor's asymmetry, from 0 to 1, and near 1 the sign of C_Q means little. Q is 2.85783 for ²H, −25.58 for ¹⁷O, 772 for ¹¹⁵In, 107 for ⁷¹Ga and 122 for ⁶⁷Zn, in mb (Pyykkö, Mol. Phys. 116, 1328, 2018), the last good to 8%. The cores are frozen, so their polarisation is left out. The atoms described are any H, any hydroxyl's O, the nearest metal to any H on metal and, where electrons are trapped, the nearby metal or pair of metals whose spheres gain most s electrons in r²SCAN. Beside an H, those must also match the metals that hold the electrons in our DFT code. If that leaves no O or no metal, the most changed one is added, which is that within 4 Å whose 1s level the defect moves most, up or down. In, Ga and Zn count as bonded to O within 2.65, 2.35 and 2.5 Å, and to H within 2.45, 2.2 and 2.25, and H to O within 1.3.", "film's_making": "The film is modelled by 8 cubic, periodic and stoichiometric cells of 174 atoms, with no surface and no hydrogen of their own. A learned potential cooled each from a melt, at 10 K/ps from 1,900 to 700 K, at no pressure. r²SCAN relaxed the cells to zero pressure, though a cube keeps a shear stress of about 1 GPa, and aged them: it put a vacancy (neutral, and +2) or a proton at each O, or a hydride beside each metal atom, relaxed, undid that and relaxed again, and kept any form that was over 0.04 eV lower with no O–O or metal–metal bond. A wider search can still find lower ones. A sputtered or ALD film isn't made so, and its structure may differ.", "known_errors": "Against PySCF's r²SCAN with all electrons in 11 small molecules, the gradients at In, Ga and Zn were on average 10 to 12% too small with the usual potentials, and 2 to 4% with semicore ones, which free the next s and p shells. With either they were about 4% too small at O, and 3% too large at H. In four cells of amorphous InGaZnO₄, semicore potentials raised In's by 10%, Ga's by 9% and Zn's by 4%. No value here is corrected for that. In five defects' cells with the usual potentials, a cutoff of 600 eV or four k-points moved an element's in r²SCAN by under 1% on average. No larger cell was tried, and no second code has repeated a film.", "lab_check": "Against seven measured couplings of Zn, Ga and O in crystalline oxides and hydroxides, r²SCAN's median miss was 20%, which misses our bar of 15%, LAK's 20% and HSE06's 18%. r²SCAN's were 20 to 26% too small at three Ga, 43% at the one Zn, and up to 17% too large at three O. With semicore potentials, which we tried afterwards, its median miss was 18%. We found none at In or H, or in a film.", "series": "Quadrupole couplings: added H atoms in amorphous In–Ga–Zn oxide (In:Ga:Zn = 2:3:1)", "cell": {"name": "cell 6, site 72", "atoms_with_no_defect": "In24 Ga36 Zn12 O102", "side_Å": 13.13, "film's_density_g/cm³": 5.81}, "charge": "−1", "hydrogen_is": "a hydroxyl", "atoms_within_4_Å_of_the_defect_or_described_below,_by_their_numbers_in_this_cell,_xyz_in_Å": "H 174: 0.00 0.00 0.00; O 79: -0.43 0.89 -0.31; O 152: 0.30 -1.37 0.54; Ga 46: -2.07 0.87 0.58; Ga 32: 0.39 -1.99 -1.33; In 15: 1.10 2.51 0.06; In 16: 0.15 -0.76 2.67; O 154: -0.26 -0.86 -2.68; O 72: -1.74 0.15 2.24; O 130: 2.48 1.31 -0.83; O 141: 1.52 0.90 2.35; In 14: -0.39 1.17 -2.74; O 84: 2.26 -1.71 -1.02; Ga 26: 1.95 -2.29 0.89; O 150: -3.45 0.00 -0.29; O 125: -1.22 -3.00 -1.48; Zn 61: 3.54 -0.26 -0.58; O 132: 0.27 3.05 -1.90; O 167: -0.10 3.42 1.40; O 117: -2.64 2.55 0.86; O 74: -2.44 1.81 -2.31; O 138: 1.49 -2.33 2.74; O 108: 3.56 -1.17 1.17; Ga 56: -1.72 -2.07 -3.06; In 22: -3.54 -0.70 -4.41", "about_this_form": ["Its H is bonded as at charge +1, and metals nearby trap the two further electrons. Except in Ga-rich films with no In, such forms nearly always lie over their site's form at +1 in HSE06, even with the Fermi level at the conduction edge.", "The film doesn't go back once this defect is undone, so its changes include a lasting rearrangement."], "nuclei": [{"nucleus": "²H of atom 174", "is": "a hydroxyl's H", "neighbours_(and_how_many_O_each_metal_has)": "nearest O at 1.032 and 1.50 Å; its O has Ga at 1.87 Å (4 O), In at 2.26 Å (5 O), In at 2.45 Å (5 O)", "C_Q_MHz": {"r²SCAN": 0.129, "LAK": 0.124, "HSE06": 0.128}, "η": {"r²SCAN": 0.07, "LAK": 0.08, "HSE06": 0.07}}, {"nucleus": "¹⁷O of atom 79", "is": "a hydroxyl's O", "neighbours_(and_how_many_O_each_metal_has)": "Ga at 1.87 Å (4 O), In at 2.26 Å (5 O), In at 2.45 Å (5 O); H at 1.032 Å", "from_the_defect_Å": 1.03, "in_the_perfect_film": "Ga at 1.83 Å (4 O), Ga at 2.06 Å (5 O), In at 2.27 Å (5 O), In at 2.30 Å (6 O)", "moved_from_there_Å": 0.42, "in_the_perfect_film_in_r²SCAN": {"C_Q_MHz": -3.53, "η": 0.9}, "C_Q_MHz": {"r²SCAN": 3.8, "LAK": 3.8, "HSE06": 3.88}, "η": {"r²SCAN": 0.62, "LAK": 0.74, "HSE06": 0.59}}, {"nucleus": "⁷¹Ga of atom 56", "is": "a metal with a share of the trapped electrons", "neighbours": "O at 1.90, 1.94 and 1.96 Å; nearest metal In at 2.65 Å", "from_the_defect_Å": 4.07, "in_the_perfect_film": "O at 1.80, 1.84, 1.84 and 1.90 Å; nearest metal Ga at 2.71 Å", "moved_from_there_Å": 0.85, "s_electrons_gained_in_r²SCAN": 0.1, "in_the_perfect_film_in_r²SCAN": {"C_Q_MHz": 27.7, "η": 0.4}, "C_Q_MHz": {"r²SCAN": -31.8, "LAK": -33.0, "HSE06": -32.9}, "η": {"r²SCAN": 0.6, "LAK": 0.56, "HSE06": 0.59}}, {"nucleus": "¹¹⁵In of atom 22", "is": "a metal with a share of the trapped electrons", "neighbours": "O at 2.18, 2.25, 2.25, 2.37 and 2.42 Å; nearest metal Ga at 2.65 Å", "from_the_defect_Å": 5.7, "in_the_perfect_film": "O at 2.01, 2.15, 2.16, 2.19, 2.35 and 2.37 Å; nearest metal In at 3.01 Å", "moved_from_there_Å": 0.4, "s_electrons_gained_in_r²SCAN": 0.1, "in_the_perfect_film_in_r²SCAN": {"C_Q_MHz": -310, "η": 0.58}, "C_Q_MHz": {"r²SCAN": -223, "LAK": -234, "HSE06": -240}, "η": {"r²SCAN": 0.45, "LAK": 0.42, "HSE06": 0.44}}], "other_atoms_within_4_Å": {"columns": "the atom (and its neighbours), its distance from the defect in Å, C_Q in MHz in the perfect film in r²SCAN, the same here in r²SCAN, LAK and HSE06, and η here in r²SCAN", "rows": ["O 152 (InGa2) 1.50 4.45 4.31 3.95 4.54 0.61", "Ga 46 (4 O) 2.32 -8.6 7.7 7.7 7.9 0.12", "Ga 32 (5 O) 2.43 -36.7 -17.4 -17.5 -18.0 0.35", "In 15 (5 O) 2.75 -296 -353 -352 -373 0.76", "In 16 (6 O) 2.77 119 -194 -193 -204 0.24", "O 154 (InGa2, was In2Ga) 2.82 5.09 5.15 4.76 5.36 0.42", "O 72 (InGa2) 2.84 5.16 5.13 4.70 5.35 0.20", "O 130 (InGaZn) 2.93 3.72 4.96 4.59 5.17 0.27", "O 141 (In2Ga) 2.94 -3.57 -3.23 -3.18 -3.28 0.56", "In 14 (5 O, was 6 O) 3.01 159 334 329 349 0.46", "O 84 (Ga3Zn, was InGa3) 3.01 -3.22 2.05 1.97 2.13 0.88", "Ga 26 (5 O) 3.13 -7.0 10.1 10.2 10.6 0.13", "O 150 (Ga3) 3.46 5.88 5.57 5.24 5.70 0.29", "O 125 (InGa2) 3.55 3.85 4.32 4.12 4.32 0.76", "Zn 61 (4 O, was 5 O) 3.60 15.3 18.2 18.7 18.8 0.07", "O 132 (In2Zn2) 3.61 -1.75 -2.48 -2.42 -2.56 0.81", "O 167 (InGa2) 3.70 4.58 4.36 3.95 4.60 0.51", "O 117 (InGa2) 3.77 4.30 4.21 3.83 4.42 0.86", "O 74 (In2GaZn) 3.82 -3.15 -3.82 -3.64 -3.99 0.61", "O 138 (In2Ga) 3.89 3.24 3.53 3.32 3.70 0.65", "O 108 (InGa2Zn) 3.93 2.59 2.09 2.09 2.15 0.44"]}, "run_times": ["r²SCAN ground state, with core levels and field gradients, in VASP, 2 runs (174 to 175 atoms): 623 to 1,016 s each on 16 vCPUs (AMD EPYC, Intel Xeon).", "LAK ground state, with core levels and field gradients, in VASP (175 atoms): 848 s on 16 vCPUs (AMD EPYC).", "HSE06 ground state, with core levels and field gradients, in VASP (175 atoms): 4,481 s on 16 vCPUs (AMD EPYC)."]}